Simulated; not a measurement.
{"formula": "Nd6RuBr10", "space_group": "P-1", "property": "magnetic ground state among collinear orders", "method": {"name": "r²SCAN+rVV10", "program": "our DFT code", "known_error": "On insulators without a U in our tests, it told rightly whether a magnet has a net moment or is an antiferromagnet in 124 of 135, missed measured ordered moments by 0.4 μB on average, and gave an order to 9 of 22 that really have none. Its competing phases and elements may have used any of our builds. Put on one zero, their energies agreed within 0.13 meV per atom in nine of ten, but about one magnetic run in fifty ended in another state."}, "notes": ["The moments are spins alone, and a site's is that within a sphere whose radius is about 0.4 of its atom's shortest bond.", "A label such as Nd1 counts that element's sites, in the structure's order.", "Nd is calculated as trivalent, with its 4f electrons held in the core, so their moment and levels are left out. Its PAW file is pslibrary's, regenerated with an added f projector that was set by agreement with VASP.", "Nd is really divalent in salts such as its diiodide, but is held trivalent here. So this crystal may really lie above a mixture that holds Nd²⁺."], "caution": "Some of these results are doubtful; see the notes after them.", "values": {"magnetic_order_without_4f_moments": "antiferromagnetic", "kind_of_order_is_decided_in_this_method": true, "net_moment_without_4f_moments_μB_per_formula_unit": 0.0, "site_moments_without_4f_moments_μB": {"Nd1": [0.1, -0.1], "Nd2": [0.09, -0.09], "Nd3": [0.1, -0.1], "Ru": [0.18, -0.18]}, "list_of_orders": [{"order": "the ground state's order (spins opposed in all of the Ru–Ru pairs at 7.55 Å, none at 9.28 Å and all at 9.34 Å)", "energy_meV_per_magnetic_atom": -2.8}, {"order": "spins opposed in all of the Ru–Ru pairs at 7.55 Å, all at 9.28 Å and all at 9.34 Å", "energy_meV_per_magnetic_atom": -2.7}, {"order": "spins opposed in none of the Ru–Ru pairs at 7.55 Å, none at 9.28 Å and all at 9.34 Å", "energy_meV_per_magnetic_atom": -1.9}, {"order": "spins opposed in none of the Ru–Ru pairs at 7.55 Å, all at 9.28 Å and all at 9.34 Å", "energy_meV_per_magnetic_atom": -1.9}, {"order": "parallel spins on Ru with Nd1, Nd2 and Nd3 opposed", "energy_meV_per_magnetic_atom": 0}]}, "structure": {"cell": {"a": 7.546, "b": 9.343, "c": 9.283, "alpha": 109.76, "beta": 97.55, "gamma": 107.25}, "sites": [["Nd", "2i", 0.0204, 0.6952, 0.901], ["Nd", "2i", 0.1231, 0.0423, 0.7507], ["Nd", "2i", 0.3856, 0.1531, 0.1961], ["Ru", "1a", 0, 0, 0], ["Br", "2i", 0.0954, 0.37, 0.8244], ["Br", "2i", 0.1814, 0.7237, 0.6297], ["Br", "2i", 0.271, 0.081, 0.4624], ["Br", "2i", 0.3798, 0.4783, 0.2834], ["Br", "2i", 0.4478, 0.8211, 0.0837]], "relaxed_in": "r²SCAN+rVV10", "starting_structure": "a guess, made by putting other elements into another crystal's structure, and relaxing or resizing it with learned potentials"}, "ground_state": {"method": "r²SCAN+rVV10", "program": "our DFT code", "energy_above_hull_meV_per_atom": 0}, "notes_on_the_results": {"notes": ["By their coarse meshes of k-points, the list's energies can be several meV off.", "Spins are opposed in all of the Nd2–Ru pairs at 2.71 Å and in all of the Nd1–Ru pairs at 2.74 Å. The pairs that Br bridges at over 140° are Nd–Br–Nd at 6.05 Å (172°), all parallel; and Nd–Br–Nd at 6.09 Å (174°) and 6.16 Å (176°), all opposed.", "This is the lowest state found from nine collinear starts. The list's distances and energies, per Nd or Ru atom, are from rougher runs with fewer k-points, on the structure relaxed from parallel spins. With the full k-points, and relaxed only where that promised a gain, this state lies 2.7 meV per Nd or Ru atom below the state whose large Ru spins are parallel. Relaxing this order promised next to no gain, so its structure is the one to which the parallel start relaxed. The list leaves out further states, from −0.9 up.", "In r²SCAN+rVV10, a gap as narrow as this crystal's is often half the real one, or less."]}}